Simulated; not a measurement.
{"material": "amorphous Al₈₂Si₁₈ oxide", "family": "amorphous high-κ oxides", "design": {"base": "Al", "second": "Si", "second_percent": 18, "third": null, "third_percent": 0, "fourth": null, "fourth_percent": 0, "nitrogen": 0}, "nominal_atomic_percent": {"Al": 31.66, "O": 61.39, "Si": 6.95}, "method": "One cell of this glass, which learned potentials quenched from the melt and DFT then relaxed. One cell's values scatter about the glass's. Springs kept the hot anions from pairing. So fast a quench leaves more disorder than a real glass has, and the composition may really crystallise or unmix. VASP then calculated the cells in r²SCAN+rVV10 at one k-point, without spin. A cell counts as relaxed if no force is over 0.15 eV/Å. A learned potential proposes how the ions follow a strain or a field, and directions in which it slides are pinned. That can leave one cell's modulus a fifth too high. The moduli are Voigt's averages, an upper bound. Neighbours are counted within 1.32 times the cation's usual distance to its three nearest anions, and their means are over the cations. The mean bond length averages each kind of bond's median. The formation energy is from the elements' crystals and molecules, whose runs had their own cutoff and k-meshes, with no correction. The electrons' responses are plain r²SCAN's. The spectrum is of independent electrons on a finer mesh, with the empty bands raised by HSE06's shift. Tauc's line is fitted where α is 30,000 to 200,000 per cm, and no gap is given where it ends well below the cells' lowest transitions. The index is at 633 nm, from ε∞ in a finite field, with that spectrum's dispersion.", "check_against_measurements": {"summary": "Against measurements on dense films and bulk glasses of oxides and oxynitrides, this method's mean error, and its root-mean-square error in a change, were: density 1% low and 5% (45 cases); Young's modulus 18% low and 21% (29 cases); index 1% high and 3% (34 cases); dielectric constant κ 3% low and 37% (76 cases); Tauc gap 13% low and 23% (31 cases, and 1 with no value). Over amorphous materials of all sorts, they were 1% high and 2% for 50 bond lengths, and 1% high and 13% for 53 coordination numbers. No formation energy or thermal conductivity was compared.", "properties": {"density": {"bar": "met", "least_change_taken_as_resolved": "12%"}, "Young's modulus": {"bar": "missed, with an error in a change of 21% (23% among films), against a bar of 11% and 64% for predicting no change", "least_change_taken_as_resolved": "26%"}, "refractive index": {"bar": "missed, with an error in a change of 4.1% among films, against a bar of 3.5% and 19% for predicting no change", "least_change_taken_as_resolved": "7%"}, "dielectric constant κ": {"bar": "missed, with an error in a change of 37% (45% among films), against a bar of 15% and 90% for predicting no change", "least_change_taken_as_resolved": "57%"}, "Tauc gap": {"bar": "missed, with an error in a change of 23%, against a bar of 9% and 39% for predicting no change", "least_change_taken_as_resolved": "26%"}, "mean bond length": {"bar": "missed, with an error in a change of 2.7% among films, against a bar of 2% and 22% for predicting no change", "least_change_taken_as_resolved": "4%"}, "mean coordination number": {"bar": "missed, with an error in a change of 13% (15% among films), against a bar of 10% and 69% for predicting no change", "least_change_taken_as_resolved": "17%"}}}, "atoms_in_the_cell": {"Al": 32, "O": 62, "Si": 7}, "density_g_per_cm3": 3.05, "youngs_modulus_gpa": 139.396, "mean_coordination": 4.538, "mean_bond_length_angstrom": 1.785, "formation_energy_ev_per_atom": -3.159, "bulk_modulus_gpa": 114.545, "shear_modulus_gpa": 53.731, "failures": [], "structure_from_the_learned_potential": {"cubic_cell_side_angstrom": 10.382, "positions_angstrom": {"Al": [[2.679, 7.245, 1.61], [0.029, 8.283, 3.179], [8.572, 3.106, 3.93], [5.75, 4.376, 5.211], [8.763, 0.029, 2.925], [4.327, 10.296, 5.731], [9.358, 3.773, 9.734], [5.709, 1.723, 10.235], [1.581, 4.903, 8.013], [7.143, 8.787, 4.294], [4.047, 9.05, 0.069], [4.278, 6.609, 8.488], [6.417, 1.375, 5.063], [1.676, 4.527, 0.447], [6.579, 4.794, 8.538], [0.125, 2.278, 1.851], [8.46, 0.819, 0.059], [0.133, 4.441, 5.405], [5.24, 6.573, 2.511], [6.752, 7.583, 9.083], [0.878, 10.156, 0.519], [6.829, 8.724, 1.158], [9.717, 5.018, 2.237], [9.606, 8.944, 8.486], [5.36, 7.356, 5.611], [3.044, 1.715, 0.969], [7.178, 0.156, 7.795], [0.601, 7.024, 6.218], [3.117, 5.61, 4.358], [1.64, 7.712, 9.302], [9.364, 6.939, 0.521], [2.057, 2.342, 6.492]], "O": [[0.792, 4.139, 9.349], [7.761, 7.514, 0.272], [1.988, 6.245, 0.305], [2.107, 8.83, 0.5], [8.656, 0.665, 7.007], [3.436, 7.276, 5.097], [10.256, 7.703, 9.658], [1.435, 1.22, 1.469], [1.978, 0.661, 9.545], [5.662, 6.082, 9.399], [4.672, 1.472, 4.743], [5.476, 5.979, 4.414], [7.515, 4.166, 9.979], [3.026, 3.313, 0.032], [9.507, 2.795, 5.606], [7.068, 1.027, 9.355], [3.411, 7.972, 9.099], [5.236, 7.397, 7.309], [3.081, 0.193, 7.022], [7.316, 0.277, 4.076], [8.16, 4.006, 2.26], [5.508, 9.025, 5.089], [5.949, 0.63, 6.641], [4.011, 3.979, 4.683], [9.551, 5.767, 6.155], [9.104, 3.006, 8.169], [1.453, 5.669, 5.012], [5.984, 5.248, 1.657], [9.558, 5.221, 0.44], [7.73, 8.946, 8.321], [1.453, 6.606, 7.737], [9.892, 6.826, 2.252], [6.294, 2.548, 1.246], [1.189, 3.867, 6.701], [3.088, 9.835, 4.527], [3.183, 2.615, 7.759], [9.759, 10.251, 9.764], [6.5, 7.988, 2.752], [9.384, 1.719, 3.095], [3.586, 2.403, 2.484], [1.855, 8.014, 2.965], [1.065, 9.146, 8.085], [9.717, 4.463, 3.89], [4.31, 7.878, 1.452], [7.753, 6.264, 8.06], [7.336, 7.371, 5.578], [5.305, 3.155, 9.179], [6.899, 3.061, 4.644], [6.038, 4.495, 6.893], [0.812, 3.913, 1.861], [2.152, 2.219, 4.78], [10.258, 9.666, 2.013], [4.337, 0.634, 0.311], [3.44, 5.931, 2.67], [8.883, 8.861, 3.866], [3.358, 5.026, 8.465], [5.795, 8.882, 10.067], [7.733, 10.262, 1.404], [0.898, 8.322, 5.056], [9.553, 7.963, 6.959], [9.401, 2.292, 0.44], [0.76, 1.309, 7.211]], "Si": [[3.557, 2.464, 4.049], [2.428, 8.429, 4.454], [3.767, 3.481, 8.926], [8.402, 6.836, 6.679], [6.906, 4.041, 1.191], [9.553, 1.987, 7.032], [1.823, 0.185, 8.027]]}}, "structure_relaxed_by_dft": {"cubic_cell_side_angstrom": 10.376, "positions_angstrom": {"Al": [[2.676, 7.254, 1.605], [0.022, 8.286, 3.174], [8.568, 3.105, 3.928], [5.744, 4.374, 5.207], [8.75, 0.031, 2.929], [4.33, 10.291, 5.732], [9.351, 3.765, 9.732], [5.713, 1.715, 10.23], [1.578, 4.9, 8.01], [7.137, 8.785, 4.294], [4.043, 9.053, 0.06], [4.278, 6.602, 8.49], [6.412, 1.381, 5.057], [1.68, 4.526, 0.447], [6.579, 4.786, 8.537], [0.128, 2.274, 1.86], [8.457, 0.814, 0.062], [0.138, 4.436, 5.403], [5.231, 6.571, 2.514], [6.744, 7.576, 9.076], [0.872, 10.146, 0.523], [6.807, 8.717, 1.159], [9.711, 5.019, 2.236], [9.599, 8.941, 8.475], [5.354, 7.353, 5.614], [3.029, 1.702, 0.942], [7.175, 0.151, 7.79], [0.602, 7.013, 6.211], [3.118, 5.608, 4.358], [1.634, 7.706, 9.296], [9.351, 6.932, 0.519], [2.062, 2.344, 6.473]], "O": [[0.788, 4.138, 9.346], [7.747, 7.509, 0.278], [1.987, 6.245, 0.304], [2.1, 8.823, 0.498], [8.67, 0.646, 7.022], [3.436, 7.275, 5.099], [10.242, 7.696, 9.648], [1.43, 1.214, 1.472], [1.983, 0.672, 9.548], [5.66, 6.073, 9.398], [4.668, 1.473, 4.739], [5.46, 5.977, 4.418], [7.51, 4.159, 9.977], [3.018, 3.305, 0.017], [9.505, 2.786, 5.603], [7.07, 1.022, 9.349], [3.405, 7.966, 9.091], [5.245, 7.393, 7.315], [3.086, 0.196, 7.019], [7.306, 0.28, 4.073], [8.155, 4.003, 2.265], [5.503, 9.019, 5.092], [5.951, 0.632, 6.635], [4.01, 3.976, 4.663], [9.544, 5.757, 6.15], [9.097, 3.012, 8.162], [1.458, 5.67, 5.018], [5.971, 5.245, 1.658], [9.549, 5.215, 0.441], [7.726, 8.932, 8.313], [1.448, 6.602, 7.735], [9.888, 6.825, 2.25], [6.293, 2.539, 1.25], [1.19, 3.863, 6.699], [3.087, 9.838, 4.528], [3.204, 2.615, 7.726], [9.756, 10.242, 9.756], [6.49, 7.981, 2.759], [9.377, 1.716, 3.098], [3.583, 2.391, 2.461], [1.85, 8.02, 2.962], [1.067, 9.145, 8.089], [9.72, 4.456, 3.887], [4.311, 7.888, 1.454], [7.751, 6.253, 8.062], [7.329, 7.366, 5.574], [5.312, 3.149, 9.175], [6.899, 3.066, 4.65], [6.023, 4.494, 6.893], [0.816, 3.911, 1.858], [2.141, 2.224, 4.759], [10.242, 9.667, 2.008], [4.336, 0.627, 0.302], [3.432, 5.939, 2.67], [8.877, 8.858, 3.873], [3.357, 5.023, 8.455], [5.788, 8.875, 10.047], [7.725, 10.248, 1.402], [0.896, 8.319, 5.059], [9.552, 7.954, 6.954], [9.398, 2.286, 0.446], [0.772, 1.317, 7.21]], "Si": [[3.554, 2.46, 4.028], [2.424, 8.43, 4.454], [3.774, 3.474, 8.908], [8.395, 6.828, 6.676], [6.898, 4.037, 1.194], [9.552, 1.982, 7.033], [1.827, 0.191, 8.028]]}}, "run_times": ["melt and quench on the learned potential PET-MAD-S 1.6, 6 runs (101 atoms): 2,700 to 3,076 s each on 4 vCPUs (Intel Xeon).", "r²SCAN+rVV10 relaxation in VASP, 6 runs (101 atoms): 212 to 840 s each on 16 vCPUs (AMD EPYC, Intel Xeon).", "r²SCAN response to a field in VASP, 4 runs (101 atoms): 374 to 779 s each on 16 vCPUs (AMD EPYC, Intel Xeon).", "r²SCAN+rVV10 force constants in VASP, 4 runs (101 atoms): 331 to 630 s each on 16 vCPUs (AMD EPYC, Intel Xeon).", "r²SCAN+rVV10 elastic constants in VASP, 6 runs (101 atoms): 494 to 608 s each on 16 vCPUs (AMD EPYC, Intel Xeon).", "HSE06 levels in VASP, 4 runs (101 atoms): 82 to 126 s each on 16 vCPUs (AMD EPYC, Intel Xeon).", "r²SCAN optical spectrum in VASP, 4 runs (101 atoms): 246 to 565 s each on 16 vCPUs (AMD EPYC, Intel Xeon)."]}